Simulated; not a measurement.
{"formula": "RhPt6Cu5", "space_group": "Immm", "property": "orbital make-up of the electronic states", "method": {"name": "r²SCAN, with Löwdin's projections of the states", "program": "our DFT code", "known_error": "In our tests on 61 crystals, our DFT code and VASP agreed within 0.05 eV on a centre and 1 point on a share nine times in ten, but another choice of orbitals often changes a share by 10 to 60% of itself, and typically moves a centre by 0.1 eV, or by 0.3 for an early metal's d and 0.7 for a metal's p."}, "notes": ["Our DFT code projects the states on free atoms' orbitals, made orthogonal by Löwdin's method, and our own script averages over energy, so counts and shares are approximate.", "A shell's centre is the mean energy of the middle 80% of its filled states, over all its element's atoms, and its marks are the means around their 10% and 90% points. Its count includes its share of the bonds, so a formally empty shell has one too.", "Energies are from the Fermi level, and states are counted down to −12 eV. A shell may have gaps between its marks, so its centre is a mean and needn't be a level. Weight in a distant band can pull a mark far out, and the centre too.", "Densities of states are of both spins, and are converged to about 5%, except beside narrow peaks and in dips. Those at the Fermi level are averaged over about 0.1 eV, so beside a steep edge they take in its tail.", "The rest of the states lies in shells that aren't named, such as most elements' outer s, or in no orbital, as between the atoms. Most metals' empty p shells aren't projected on, so their neighbours' counts and shares take in part of that weight.", "These states are calculated without spin–orbit coupling, which would split Pt 5d."], "values": {"filled_shells": {"Rh 4d": {"electrons_per_atom": 8.2, "centre_eV": -2.72, "lower_mark_eV": -5.6, "upper_mark_eV": -0.4}, "Pt 5d": {"electrons_per_atom": 9.1, "centre_eV": -3.28, "lower_mark_eV": -5.7, "upper_mark_eV": -0.7}, "Cu 3d": {"electrons_per_atom": 9.7, "centre_eV": -2.47, "lower_mark_eV": -4.4, "upper_mark_eV": -1.0}}, "states_at_the_fermi_level_per_eV_per_atom": 0.89, "mean_states_per_eV_per_atom_in_ranges_from_the_fermi_level": {"−1.5 to 0 eV": 1.44, "−0.3 to 0 eV": 0.86, "0 to 0.3 eV": 0.8, "0 to 1.5 eV": 0.41}, "shares_at_the_fermi_level_percent": {"Pt 5d": 48, "Rh 4d": 22, "Cu 3d": 16, "the rest": 14}, "states_at_the_fermi_level_per_eV_per_atom_of_its_element": {"Rh 4d": 2.32, "Pt 5d": 0.86, "Cu 3d": 0.34}}, "structure": {"cell": {"a": 3.851, "b": 7.347, "c": 11.606}, "sites": [["Rh", "2a", 0, 0, 0], ["Pt", "4h", 0, 0.2451, 0.5], ["Pt", "8l", 0, 0.2527, 0.1676], ["Cu", "2d", 0.5, 0, 0.5], ["Cu", "4i", 0, 0, 0.3321], ["Cu", "4j", 0.5, 0, 0.1664]], "relaxed_in": "r²SCAN", "starting_structure": "a calculated one from the Alexandria database"}, "ground_state": {"method": "r²SCAN", "program": "our DFT code", "energy_above_hull_meV_per_atom": 36, "magnetic_order": "none"}, "notes_on_the_results": {"notes": ["Within 1.5 eV of the Fermi level the density of states, per eV and atom and averaged over about 0.1 eV, is highest (1.90) at −0.65 eV. Within 1.5 eV of the Fermi level it is lowest (0.19) at the upper end of that range."]}, "run_times": {"this_property": ["Our DFT code, r²SCAN single point with density of states (12 atoms, 10×10×10 k-mesh, 19×19×19 k-mesh for the density of states): 2.2 min on 16 vCPUs (Intel Xeon)."]}}